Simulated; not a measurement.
{"formula": "Y4ZnTe3", "space_group": "Cmmm", "property": "electron–phonon coupling and superconductivity", "method": {"name": "Harmonic phonons and their coupling to the electrons by linear response in PBEsol, with spin–orbit coupling, and then the isotropic Eliashberg equations, with an assumed μ* of 0.13, the conventional value (arXiv:cond-mat/9604124), which we take at the phonons' root mean square energy", "program": "dft", "known_error": "In our tests on 11 heavy superconductors it gave 0.4 to 3.4 times the measured transition temperatures, and typically 0.8 times."}, "notes": ["The mesh of phonons stands for a supercell 12 Å wide. The electrons' smearing of 0.4 eV, with which the phonons were calculated, can hide a weak charge-density wave. For the sums over the Fermi surface, the phonons and their coupling were interpolated onto a much denser mesh.", "A transition temperature of zero means that none was found down to 0.1 K.", "It's in PBEsol since we don't run r²SCAN's linear response with spin–orbit coupling."], "caution": "Some of these results are doubtful; see the notes after them.", "structure": {"cell": {"a": 8.854, "b": 12.197, "c": 4.176}, "sites": [["Y", "4g", 0.2705, 0, 0], ["Y", "4j", 0, 0.2645, 0.5], ["Zn", "2c", 0.5, 0, 0.5], ["Te", "2d", 0, 0, 0.5], ["Te", "4e", 0.25, 0.25, 0]], "relaxed_in": "r²SCAN+rVV10", "starting_structure": "a calculated one from the Alexandria database"}, "values": {"electron_phonon_coupling_lambda": 0.22, "lambda_by_the_element_that_moves": {"Y": 0.11, "Zn": 0.03, "Te": 0.08}, "three_lowest_branches_share_of_lambda_percent": 25, "most_strongly_coupled_share_of_the_zone_that_gives_half_of_lambda_percent": 39, "superconducting_temperature_K": 0.0, "superconducting_temperature_at_other_mu_star_K": {"0.10": 0, "0.16": 0}, "superconducting_temperature_anisotropic_K": 0.0, "sommerfeld_coefficient_with_phonon_enhancement_mJ_per_K2_per_mol_of_formula_units": 8.6, "states_of_both_spins_at_fermi_level_per_eV_per_atom": 0.38, "plasma_energy_eV": 2.5, "root_mean_square_fermi_speed_1e6_m_per_s": 0.42, "coupling_weighted_logarithmic_mean_phonon_energy_meV": 12, "coupling_weighted_root_mean_square_phonon_energy_meV": 14, "lambda_times_mean_square_phonon_energy_meV2": 45, "phonon_energy_below_which_half_of_lambda_lies_meV": 13, "highest_phonon_energy_meV": 24}, "ground_state": {"method": "r²SCAN+rVV10", "program": "dft", "energy_above_hull_meV_per_atom": 27, "magnetic_order": "none"}, "notes_on_the_results": {"notes": ["The values aren't for the structure given, but for the one to which it relaxes again in PBEsol without dispersion forces or spin–orbit coupling, where its volume is 3.3% smaller.", "With an eighth of the points on the mesh for the Fermi surface, λ comes out within 1%. The full mesh's density of states is within 3% of the converged one. The phonons' own mesh wasn't refined. The phonons were calculated directly at none of the wavevectors that would double the primitive cell, so an instability there could be missed."]}, "run_times": {"this_property": ["PBEsol single point, 2 runs (8 atoms): 9 s (54 k-points) and 20 s (384 k-points) on 4 vCPUs (Intel Xeon).", "PBEsol relaxation (8 atoms, 168 k-points, 5 steps): 21 s on 4 vCPUs (Intel Xeon).", "PBEsol+SOC DFPT electron–phonon coupling with its ground state, Boltzmann resistivity and Eliashberg equations (8 atoms, 243 k-points, 9-point q-mesh, 4,608-point fine k- and q-mesh): 62 min on 60 vCPUs (Intel Xeon).", "Together these used 62 vCPU-hours."]}}